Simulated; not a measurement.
{"formula": "LiAgP2", "space_group": "Cc", "property": "band gap", "method": {"name": "HSE06, without phonons or spin–orbit coupling, but for the values that name the coupling", "program": "dft", "known_error": "In our tests on 80 compounds of Cu or Ag, HSE06 missed the measured gap by 0.35 eV on average, and was usually too narrow."}, "notes": ["HSE06's band edges were sought on its k-mesh, at points where the ground state's bands lie at or near their edges, and where its own levels pointed to a narrower gap. So a place that symmetry doesn't fix is usually taken from those bands, and is only rough.", "Coordinates of k are in the reciprocal axes of the conventional cell."], "caution": "The crystal's structure or ground state is in some doubt; see the notes after the results.", "structure": {"cell": {"a": 6.886, "b": 9.22, "c": 5.457, "beta": 124.29}, "sites": [["Li", "4a", 0, 0.2398, 0], ["Ag", "4a", 0.235, 0.0799, 0.7286], ["P", "4a", 0.1631, 0.3955, 0.4969], ["P", "4a", 0.3074, 0.3962, 0.9683]], "relaxed_in": "r²SCAN", "starting_structure": "a calculated one from the Open Quantum Materials Database"}, "values": {"band_gap_eV": 0.52, "gap_type": "indirect", "valence_top_at": "Γ", "conduction_bottom_at": "near k = (0.8, 0, −0.51)", "least_direct_gap_eV": 1.06, "least_direct_gap_at": "near k = (0.04, 0, 0.11)", "band_gap_with_spin_orbit_eV": 0.51}, "ground_state": {"method": "r²SCAN", "program": "dft", "energy_above_hull_meV_per_atom": 82, "band_gap_eV": 0.27, "magnetic_order": "none"}, "notes_on_the_results": {"notes": ["The gap with spin–orbit coupling is HSE06's, less the 0.01 eV that the coupling takes from the gap in r²SCAN on this structure.", "The remaining notes are on the crystal's structure and ground state.", "The crystal's relaxation moved far from the starting structure."]}, "run_times": {"this_property": ["HSE06 single point with band energies (8 atoms, 105 k-points, bands at 11 k-points): 25 s on 16 vCPUs (Intel Xeon).", "r²SCAN+SOC single point with band energies (8 atoms, 105 k-points, with a search for the band edges over many further k-points): 32 s on 16 vCPUs (Intel Xeon).", "Together these used 15 vCPU-minutes.", "Of these, the runs added for a study of the band edges with spin–orbit coupling (methods run: r²SCAN+SOC) used 8.5 vCPU-minutes.", "A calculation may also rest on runs that weren't added for it."]}}